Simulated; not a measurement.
{"formula": "Sc3MgRh", "space_group": "C2/m", "property": "orbital make-up of the electronic states", "method": {"name": "r²SCAN, with Löwdin's projections of the states", "program": "our DFT code", "known_error": "In our tests on 61 crystals, our DFT code and VASP agreed within 0.05 eV on a centre and 1 point on a share nine times in ten, but another choice of orbitals often changes a share by 10 to 60% of itself, and typically moves a centre by 0.1 eV, or by 0.3 for an early metal's d and 0.7 for a metal's p."}, "notes": ["Our DFT code projects the states on free atoms' orbitals, made orthogonal by Löwdin's method, and our own script averages over energy, so counts and shares are approximate.", "A shell's centre is the mean energy of the middle 80% of its filled states, over all its element's atoms, and its marks are the means around their 10% and 90% points. Its count includes its share of the bonds, so a formally empty shell has one too.", "Energies are from the Fermi level, and states are counted down to −12 eV, or −17 for Sc 3d. A shell may have gaps between its marks, so its centre is a mean and needn't be a level. Weight in a distant band can pull a mark far out, and the centre too.", "Densities of states are of both spins, and are converged to about 5%, except beside narrow peaks and in dips. Those at the Fermi level are averaged over about 0.1 eV, so beside a steep edge they take in its tail.", "The rest of the states lies in shells that aren't named, such as most elements' outer s, or in no orbital, as between the atoms. Most metals' empty p shells aren't projected on, so their neighbours' counts and shares take in part of that weight.", "The d shell of Sc is wide enough to take in part of the neighbours' states, so its weight in the filled states and at the Fermi level can be too high.", "The remaining notes are on the crystal's structure and ground state.", "r²SCAN can give a metal moments that are too large, or that the real one lacks, and can choose the wrong order."], "caution": "The crystal's structure or ground state is in some doubt; see the notes after the results.", "values": {"filled_shells": {"Sc 3d": {"electrons_per_atom": 1.9, "centre_eV": -1.55, "lower_mark_eV": -3.5, "upper_mark_eV": -0.2}, "Rh 4d": {"electrons_per_atom": 8.4, "centre_eV": -2.93, "lower_mark_eV": -3.7, "upper_mark_eV": -1.9}}, "states_at_the_fermi_level_per_eV_per_atom": 0.66, "mean_states_per_eV_per_atom_in_ranges_from_the_fermi_level": {"−1.5 to 0 eV": 0.69, "−0.3 to 0 eV": 0.74, "0 to 0.3 eV": 0.71, "0 to 1.5 eV": 1.13}, "shares_at_the_fermi_level_percent": {"Sc 3d": 66, "Rh 4d": 11, "the rest": 23}, "states_at_the_fermi_level_per_eV_per_atom_of_its_element": {"Sc 3d": 0.73, "Rh 4d": 0.36}}, "structure": {"cell": {"a": 17.554, "b": 3.337, "c": 7.35, "beta": 102.45}, "sites": [["Sc", "4i", 0.0015, 0, 0.2084], ["Sc", "4i", 0.183, 0, 0.879], ["Sc", "4i", 0.1925, 0, 0.313], ["Mg", "4i", 0.4023, 0, 0.4541], ["Rh", "4i", 0.4042, 0, 0.9434]], "relaxed_in": "r²SCAN", "starting_structure": "a calculated one from the Alexandria database"}, "ground_state": {"method": "r²SCAN", "program": "our DFT code", "energy_above_hull_meV_per_atom": 40, "magnetic_order": "ferromagnetic", "kind_of_order_is_decided_in_this_method": false}, "notes_on_the_results": {"notes": ["Within 1.5 eV of the Fermi level the density of states, per eV and atom and averaged over about 0.1 eV, is highest (1.45) at the upper end of that range. Within 1.5 eV of the Fermi level it is lowest (0.42) at the lower end of that range.", "The remaining notes are on the crystal's structure and ground state.", "The magnetic order is undecided, since the lowest states are too close to rank with confidence."]}, "run_times": {"this_property": ["Our DFT code, r²SCAN single point with density of states (10 atoms, 605 k-points, 3,600-point k-mesh for the density of states, spin-polarised): 3.0 min on 16 vCPUs (Intel Xeon)."]}}